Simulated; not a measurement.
{"formula": "AgMnO2", "space_group": "C2/m", "property": "phonon spectrum", "method": {"name": "harmonic phonons by finite displacements in r²SCAN+U", "program": "The DFT code for the forces and phonopy 4.13 for the interpolation, with our own scripts for the force constants and sums", "known_error": "In our tests of r²SCAN on magnetic insulators, mostly with a U, the highest optical frequency at Γ, without any longitudinal shift, was typically 1% from the measured one and at worst 35% (17 crystals), and the entropy, which lacks the spins' part, up to 22% too low (4)."}, "notes": ["The force constants are from frozen waves at 20 distinct wavevectors, on a superlattice that is at least 11 Å across.", "Its magnetic state has less symmetry than its space group, as has any distortion that comes with it, which can split modes, and where it makes two kinds of one named point, the softer is listed.", "The LO–TO splitting is from Born charges and ε∞ found by perturbation theory with PBEsol+U, on the crystal as relaxed in PBEsol+U, with a U of 3.9 eV on Mn, so the longitudinal modes and the highest frequency are less sure than the rest.", "The optical frequencies at Γ are without the shift of the longitudinal modes.", "The sums over the modes are given whether or not the crystal survives to each temperature, and leave out anharmonicity, thermal expansion and the spins' part.", "An instability between the calculated wavevectors could be missed, as could a weak one to a uniform strain.", "The Debye temperature is that of a Debye spectrum with the same mean frequency, and can lie far from the usual one, which rests on the sound waves.", "The dispersion's lines are in the reciprocal axes of the conventional cell, and run from Γ up to the wave that doubles the primitive cell. A point with * is interpolated, which is least sure for the lowest branches, and can make a real mode imaginary. At ζ = 0 the longitudinal modes have their shift for that direction. The moments make some equivalent directions unlike. Each line is only one of those, and its indices don't say which.", "Wavevectors q are in the reciprocal axes of the conventional cell.", "The remaining notes are on the crystal's structure and ground state.", "In our tests on oxides, the gap in r²SCAN with a U missed measured ones by 0.5 eV on average, and was about as often too wide as too narrow.", "r²SCAN+U can choose the wrong magnetic order, or give one to a crystal that really has none."], "caution": "The crystal's structure or ground state is in some doubt; see the notes after the results.", "values": {"has_imaginary_modes": false, "highest_frequency_cm-1": 674, "optical_frequencies_at_gamma_cm-1": [82, 92, 253, 305, 359, 386, 493, 622, 635], "highest_longitudinal_frequency_at_gamma_cm-1": 673, "frequencies_at_zone_boundary_cm-1": {"q = (0, 0, 1/2)": [28, 39, 56, 61, 167, 203, 320, 330, 398, 484, 665, 669], "q = (1, 0, 0)": [66, 77, 102, 156, 211, 267, 330, 366, 463, 521, 598, 621], "q = (1/2, 1/2, 0)": [66, 130, 149, 178, 240, 321, 324, 398, 494, 513, 567, 575], "q = (1/2, 1/2, 1/2)": [67, 127, 147, 181, 245, 304, 338, 418, 466, 505, 552, 606], "q = (1, 0, 1/2)": [68, 85, 145, 146, 181, 242, 368, 381, 441, 512, 603, 623]}, "dispersion_cm-1": {"(ζ, 0, 0)": {"ζ = 0": [0, 0, 0, 82, 92, 281, 305, 386, 414, 493, 622, 635], "ζ = 1/4*": [28, 36, 54, 101, 115, 276, 309, 381, 426, 498, 621, 630], "ζ = 1/2": [56, 56, 77, 125, 178, 261, 317, 372, 445, 508, 615, 622], "ζ = 3/4*": [64, 73, 95, 147, 211, 258, 326, 366, 458, 518, 603, 621], "ζ = 1": [66, 77, 102, 156, 211, 267, 330, 366, 463, 521, 598, 621]}, "(0, ζ, 0)": {"ζ = 0": [0, 0, 0, 82, 92, 253, 305, 359, 386, 606, 622, 635], "ζ = 1/4*": [51, 65, 102, 133, 237, 244, 319, 331, 450, 573, 601, 614], "ζ = 1/2": [66, 130, 138, 190, 247, 317, 321, 388, 483, 537, 559, 573], "ζ = 3/4*": [77, 104, 121, 197, 246, 278, 338, 418, 433, 553, 577, 581], "ζ = 1": [66, 77, 102, 156, 211, 267, 330, 366, 463, 521, 598, 621]}, "(0, 0, ζ)": {"ζ = 0": [0, 0, 0, 83, 92, 253, 305, 363, 386, 493, 635, 673], "ζ = 1/8*": [8, 11, 51, 80, 88, 250, 307, 359, 387, 492, 639, 673], "ζ = 1/4*": [16, 22, 71, 80, 99, 239, 310, 348, 392, 489, 648, 673], "ζ = 3/8*": [23, 33, 61, 68, 142, 220, 315, 337, 396, 486, 658, 672], "ζ = 1/2": [28, 39, 56, 61, 167, 203, 320, 330, 398, 484, 665, 669]}}, "density_of_states": {"bin_width_cm-1": 40, "percent_of_modes": [1, 11, 8, 10, 7, 7, 4, 6, 7, 6, 4, 4, 4, 6, 8, 7, 1]}, "mean_frequency_cm-1": 318, "mean_frequency_by_element_cm-1": {"Ag": 118, "Mn": 272, "O": 440}, "debye_temperature_of_the_mean_frequency_K": 609, "widest_gap_cm-1": 0, "zero_point_energy_meV_per_atom": 59.1, "vibrational_free_energy_meV_per_atom": {"50 K": 59, "100 K": 56, "200 K": 44, "298 K": 25, "600 K": -74, "1000 K": -260}, "vibrational_entropy_J_per_K_mol_atoms": {"50 K": 2.3, "100 K": 6.9, "200 K": 15.7, "298 K": 23.0, "600 K": 38.4, "1000 K": 50.6}, "isochoric_heat_capacity_J_per_K_mol_atoms": {"50 K": 4.4, "100 K": 9.3, "200 K": 16.3, "298 K": 19.9, "600 K": 23.4, "1000 K": 24.4}, "isochoric_specific_heat_at_298_K_J_per_g_K": 0.409, "mean_on_site_force_constant_N_per_m": {"Ag": 136, "Mn": 307, "O": 202}, "rms_displacement_along_one_axis_at_298_K_Å": {"Ag": 0.104, "Mn": 0.079, "O": 0.088}, "rms_displacement_along_one_axis_at_0_K_Å": {"Ag": 0.042, "Mn": 0.039, "O": 0.054}, "rms_displacement_by_axis_at_298_K_Å": {"Ag": {"a": 0.128, "b": 0.095, "c": 0.089}, "Mn": {"a": 0.08, "b": 0.064, "c": 0.088}, "O": {"a": 0.095, "b": 0.076, "c": 0.089}}}, "structure": {"cell": {"a": 5.595, "b": 2.901, "c": 6.348, "beta": 101.94}, "sites": [["Ag", "2a", 0, 0, 0], ["Mn", "2d", 0, 0.5, 0.5], ["O", "4i", 0.099, 0, 0.3353]], "relaxed_in": "r²SCAN+U (U = 1.7 eV on Mn)", "starting_structure": "a calculated one from the Materials Cloud three-dimensional crystals database, as copied in the data set Massive Atomic Diversity"}, "ground_state": {"method": "r²SCAN+U", "program": "dft", "energy_above_hull_meV_per_atom": 0, "magnetic_order": "antiferromagnetic"}, "notes_on_the_results": {"notes": ["The zone's boundary is listed only where a wave doubles the cell. The softest mode there has 64% of its kinetic energy on Mn and 36% on O, and moves the atoms mostly along a.", "The spectrum has no gap wider than 6 cm⁻¹.", "The forces are those of its calculated antiferromagnetic order at 0 K.", "The remaining notes are on the crystal's structure and ground state.", "In its magnetic order, a distortion strains the crystal by up to 0.3%, which is averaged out in the structure that is given."]}, "run_times": {"this_property": ["r²SCAN+U single point, 142 runs (spin-polarised): from 13 s (8 atoms, 288 k-points) to 2.1 min (32 atoms, 72 k-points) on 16 vCPUs (AMD EPYC), summing to 2.1 h.", "PBEsol+U single point, 4 runs (8 atoms, spin-polarised): from 9 s (60 k-points, light settings) to 14 s (84 k-points) on 4 vCPUs (AMD EPYC), summing to 47 s.", "PBEsol+U single point, 2 runs (8 atoms, spin-polarised): 16 s (400 k-points) and 22 s (480 k-points) on 16 vCPUs (AMD EPYC).", "PBEsol+U search for the lowest filling of the orbitals, 2 runs (8 atoms, 30 k-points, spin-polarised, light settings): 5 s each on 4 vCPUs (AMD EPYC).", "PBEsol+U relaxation, 2 runs (8 atoms, spin-polarised): 14 s (84 k-points, 6 steps) and 16 s (192 k-points, 2 steps) on 16 vCPUs (AMD EPYC).", "PBEsol+U single point with band energies, 3 runs (8 atoms, 400 k-points, spin-polarised): from 10 s (bands at 82 k-points) to 21 s (bands at 646 k-points) on 16 vCPUs (AMD EPYC), summing to 43 s.", "PBEsol+U DFPT permittivity and Born charges with their ground state (8 atoms, 216 k-points, 240-point k-mesh for the field's response in a reduced basis, 1,344-point k-mesh for the sum of the electric susceptibility, spin-polarised): 3.9 min on 16 vCPUs (AMD EPYC).", "phonopy, phonon spectrum and thermal properties from given force constants (4 atoms): 3 s on 4 vCPUs (AMD EPYC).", "phonopy, phonon density of states from given force constants (4 atoms): 3 s on 4 vCPUs (AMD EPYC).", "phonopy, phonon dispersion from given force constants (4 atoms): 2 s on 4 vCPUs (AMD EPYC).", "Together these used 34 vCPU-hours."]}}